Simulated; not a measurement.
{"step": "PtF6* + SiCl3* → PtF5* + SiCl3F*", "face": "PtSi(011)", "about": "Part of a network of reactions for the thermal atomic layer deposition of PtSi on itself. The slab was cut from the crystal at rev-vdW-DF2's lattice (a = 5.657, b = 3.626, c = 5.967 Å), and is 8.2 Å thick, with its lowest 50% of atoms held and Si outermost. In rev-vdW-DF2 it had the lowest surface energy of 37 endings of 9 low-index faces that aren't polar, each in its smallest cell, at chemical potentials midway between those of the film's equilibria with its two neighbouring solids. In rev-vdW-DF2's tests of this slab with Cl, CO and an adatom, a finer k-mesh than the energies' moved an energy of adsorption by up to 0.02 eV (1.4%), and more held layers by 0.11 eV (9.7%), where the percentages are of those energies' mean size.", "method": "Plane-wave PAW DFT in our DFT code. rev-vdW-DF2 made the structures and vibrations, from starts that learned potentials proposed, and r²SCAN+rVV10, optB88-vdW and RPBE are single points on those structures. optB88-vdW is close kin to rev-vdW-DF2, so their agreement shows little, and RPBE has no dispersion, so it binds large fragments too weakly. A star marks what is adsorbed. Each fragment is alone in its cell on a clean face, where a film that grows is crowded and rough. Energies are electronic, with no zero-point energy unless they say so. The slab is Pt48Si48, with its lowest 48 atoms held, in a cell of 1.58 nm² by 25 Å, with a dipole correction. Its k-mesh is 2×2 shifted for structures and 2×2 shifted for energies, which are extrapolated from a Gaussian smearing of 0.2 eV. Each energy had a search for lower electronic states. rev-vdW-DF2's also tested for a magnet, and the other methods have spin only where it found one. Reactants and products are each at their lowest found, and apart, from runs that aren't among those timed here. For a metal complex that any cycle doses, a whole silane, H2, O2, O3 and N2O, that is only among the forms in which it lands from the gas.", "search": "The learned potential PET-MAD began 36 scans and 80 guesses with the bonds half made, and refined the lowest.", "known_errors": ["Against 9 binding energies of H, O and small molecules on Ru, Rh and Ir, derived from measurements, the mean absolute error was 0.33 eV (29% of the mean size) in rev-vdW-DF2, 0.49 (43%) in r²SCAN+rVV10, 0.33 (29%) in optB88-vdW and 0.29 (25%) in RPBE. In rev-vdW-DF2, all of them were too strong. RPBE's error is mostly that of NH₃ and two alkanes, which it binds too weakly or not at all. In rev-vdW-DF2, 7 differences between them of over 0.2 eV (0.61 on average) were 25% off, and 100% had the right sign. So rev-vdW-DF2 missed our pass mark (0.2 eV and 25%, with differences under 50% off and 85% right in sign). Trends between faces are barely tested. No measured case had a halogen, a precursor or a large ligand, or was on Mo or a compound.", "In all 26 whole reactions that were checked against tabulated enthalpies (of metal halides, carbonyls and RuO₄), all four methods put the way from the gaseous precursor to the film too far uphill, by a mean 1.6 to 1.9 eV a molecule (47% to 57% of the mean size). Their spread doesn't show this error, and how it's shared among the steps is unknown.", "A random 162 steps were searched again on PET-MAD alone, about three times as hard and from another seed. In rev-vdW-DF2 its top was over 0.1 eV lower (about 14% of a typical barrier) in 24, and that much higher in 11. Only 10 of the lower ones were converged saddles that lead to the products, and those were at most 0.5 eV lower.", "As a test of the program alone, VASP made r²SCAN+rVV10 single points on the same structures for 1099 steps of smaller fragments without spin. Its barriers differed from our DFT code's by a mean 0.004 eV (0.6% of their mean size), and by at most 0.03."], "outcome": "Its barrier is unknown, which doesn't show that the step is slow. The search with the potential found no path from these reactants to these products.", "reaction_energy_eV": {"rev-vdW-DF2": -1.22, "r²SCAN+rVV10": -1.13, "optB88-vdW": -1.23, "RPBE": -1.09, "range": "0.14 eV, 12% of their mean size (0.10 eV without RPBE)", "signs": "agree"}, "notes": ["PtF6* is taken as it lands from the gas, with no full bond from its Pt to the slab. A form with one may be much lower, and may be the one in which it lands on another face.", "SiCl3F* is taken as it lands from the gas, with no full bond from its Si to the slab. A form with one may be much lower, and may be the one in which it lands on another face."], "run_times": ["a search for a fragment's poses with the learned potential PET-MAD (103 atoms): 960 s on 16 vCPUs (AMD EPYC).", "a search for a step's saddles with the learned potential PET-MAD (107 atoms): 3,564 s on 16 vCPUs (Intel Xeon)."]}